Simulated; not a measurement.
{"formula": "La3Si2", "space_group": "P4/mbm", "property": "relaxed structure and ground state", "method": {"name": "r²SCAN0", "program": "dft", "in_general": "The crystal is relaxed with density functional theory in a plane-wave PAW code, using r²SCAN0, a hybrid of r²SCAN with a quarter of exact exchange, with spin. DFT starts from a learned potential's guess (PET-MAD or PET-OMat) where that lies near the starting structure, and from the starting structure too where the guess goes far. A few collinear magnetic orders are tried wherever a moment survives, and the relaxation keeps the starting symmetry unless such an order lowers it. All this is at 0 K, for perfectly ordered crystals, without zero-point energy, spin–orbit coupling, a Hubbard U or long-range dispersion forces. Here r²SCAN relaxes each crystal first and searches its magnetic orders. r²SCAN0 then relaxes it again on a coarser k-mesh, and its energy is corrected to the usual mesh by the change that r²SCAN shows between the two. In HSE06, where we tested it, that leaves an error of about 2 meV per atom in an insulator, and up to 20 in a metal. Where both functionals give a crystal no moments and a gap of over 0.15 eV, and r²SCAN shows that the coarser mesh displaces its structure, that is corrected in the same way."}, "notes": ["r²SCAN0 began from r²SCAN's result, and ran on a coarser k-mesh. Its energy is corrected to the usual mesh by the change that r²SCAN shows between the two, which in a metal leaves it uncertain by 5 to 20 meV per atom."], "values": {"volume_Å3_per_atom": 28.51, "density_g_per_cm3": 5.51, "formation_energy_eV_per_atom": -0.785, "band_gap_eV": 0.0, "magnetic_order": "ferromagnetic", "net_spin_moment_μB_per_formula_unit": 0.93, "largest_atomic_spin_moment_μB": 0.16}, "structure": {"cell": {"a": 7.975, "c": 4.482}, "sites": [["La", "2a", 0, 0, 0], ["La", "4h", 0.1749, 0.6749, 0.5], ["Si", "4g", 0.3903, 0.8903, 0]], "relaxed_in": "r²SCAN0", "starting_structure": "a calculated one from the Materials Project", "before_relaxation": {"space_group": "P4/mbm", "cell": {"a": 7.956, "c": 4.459}, "sites": [["La", "2a", 0, 0, 0], ["La", "4h", 0.1759, 0.6759, 0.5], ["Si", "4g", 0.391, 0.891, 0]]}}, "notes_on_the_results": {"notes": ["Relaxed La₃Si₂: space group P4/mbm, 10 atoms in the primitive cell, 28.51 Å³ per atom, 5.51 g/cm³", "Neighbours: La1 has 4 Si at 3.23 Å and 8 La at 3.70 Å. La2 has 6 Si (4 at 3.23 and 2 at 3.30 Å) and 5 La (4 at 3.70 and 1 at 3.95 Å). Si has 1 Si at 2.47 Å and 8 La (6 at 3.23 and 2 at 3.30 Å).", "Formation energy: −0.785 eV per atom, from double hcp La (space group P6_3/mmc) and Si (space group Fd-3m).", "Magnetism: ferromagnetic, with a net moment of 0.93 μB per formula unit (μ₀M = 0.076 T). The moments within atomic spheres, whose radii are about 0.4 of each atom's shortest bond and so grow with it, are La1 0.16, La2 0.11 μB. This order is the lowest that a search in r²SCAN found from eight collinear starts. In r²SCAN itself, the state without moments lies 3.7 meV per La above parallel spins.", "r²SCAN had relaxed the crystal to 28.28 Å³ per atom.", "Band gap (r²SCAN0): none, so it is a metal."]}, "run_times": {"this_calculation": ["r²SCAN single point, 8 runs (10 atoms): from 9 s (128 k-points, light settings) to 49 s (128 k-points, spin-polarised, light settings) on 4 vCPUs, summing to 2.6 min.", "r²SCAN single point, 7 runs (spin-polarised): from 12 s (20 atoms, 64 k-points, light settings) to 29 s (10 atoms, 128 k-points, light settings) on 16 vCPUs, summing to 2.3 min.", "r²SCAN relaxation, 3 runs (10 atoms): from 9 s (160 k-points, 4 steps) to 19 s (160 k-points, spin-polarised, 5 steps) on 16 vCPUs, summing to 40 s.", "r²SCAN0 single point, 2 runs (10 atoms, 54 k-points): 82 s and 3.5 min (spin-polarised) on 16 vCPUs (AMD EPYC).", "r²SCAN0 relaxation (10 atoms, 54 k-points, spin-polarised, 8 steps): 9.7 min on 16 vCPUs (AMD EPYC).", "Together these used 4.8 vCPU-hours."]}}